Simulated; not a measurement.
{"formula": "Pd2RhSb", "space_group": "P4/mmm", "property": "Bader charges", "method": {"name": "r²SCAN, with Bader's analysis of the density", "program": "our DFT code", "known_error": "In our tests on over 100 crystals, our DFT code's and VASP's mean charges of an element differed by 0.01 e in the median, and by about 0.3 e at most, in perchlorates, where our DFT code's match a calculation with all the electrons."}, "notes": ["A Bader charge is not an oxidation state: in a salt it's usually smaller, and in an alloy it also counts how the atoms share the space.", "Our own script averages the atoms' charges, and gives any maximum of the density on a bond between two like atoms of a non-metal or metalloid to those atoms.", "Electrons between the atoms, as in an electride, count as an atom's unless the density has a maximum there.", "The values leave out spin–orbit coupling."], "structure": {"cell": {"a": 3.925, "c": 4.105}, "sites": [["Pd", "2e", 0, 0.5, 0.5], ["Rh", "1a", 0, 0, 0], ["Sb", "1c", 0.5, 0.5, 0]], "relaxed_in": "r²SCAN", "starting_structure": "a calculated one from the Alexandria database"}, "values": {"mean_charges_e": {"Pd": -0.22, "Rh": -0.25, "Sb": 0.68}, "mean_basin_volumes_Å3": {"Pd": 15.4, "Rh": 15.8, "Sb": 16.5}}, "ground_state": {"method": "r²SCAN", "program": "our DFT code", "energy_above_hull_meV_per_atom": 75, "magnetic_order": "none"}, "run_times": {"this_property": ["Our DFT code, r²SCAN single point with Bader charges (4 atoms, 3,168 k-points): 19 s on 4 vCPUs (AMD EPYC)."]}}